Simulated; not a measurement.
{"formula": "SrRh2GeSi", "space_group": "I4mm", "property": "relaxed structure and formation energy", "method": {"name": "r²SCAN", "program": "dft", "known_error": "On alloys and other crystals with few anions or none in our tests, it missed measured formation enthalpies by 0.05 eV per atom and volumes by 1.5% on average. Its competing phases and elements may have used any of our builds. Put on one zero, their energies agreed within 0.13 meV per atom in nine of ten, but about one magnetic run in fifty ended in another state."}, "notes": ["A learned potential took the relaxation's first steps, and DFT finished it. No distortion of lower symmetry was looked for, except any that an order of spins or orbitals brings, so the crystal may be unstable against one.", "The hull is built from a list of measured and predicted phases of these elements, in the same method. Most of those were relaxed by a learned potential and then loosely by DFT, which in a few left the potential's cell as it was.", "In our tests the cohesive energies of 22 transition metals missed by 0.4 eV per atom on average, and a compound carries its elements' errors in proportion.", "The states at the Fermi level are averaged over about 0.1 eV.", "The formation energy is relative to fcc Sr (ferromagnetic in r²SCAN, unlike the real metal; the moments lower that metal by about 8 meV per Sr atom), fcc Rh, diamond Ge and diamond Si.", "Our list of phases has no other structure of this formula, so none was compared."], "structure": {"cell": {"a": 4.15, "c": 10.754}, "sites": [["Sr", "2a", 0, 0, 0], ["Rh", "4b", 0, 0.5, 0.2456], ["Ge", "2a", 0, 0, 0.3693], ["Si", "2a", 0, 0, 0.6399]], "relaxed_in": "r²SCAN", "before_relaxation": {"source": "a calculated one from the Open Quantum Materials Database", "space_group": "I4mm", "cell": {"a": 4.186, "c": 10.742}, "sites": [["Sr", "2a", 0, 0, 0], ["Rh", "4b", 0, 0.5, 0.2447], ["Ge", "2a", 0, 0, 0.3709], ["Si", "2a", 0, 0, 0.6377]]}}, "values": {"formation_energy_eV_per_atom": -0.922, "energy_above_hull_meV_per_atom": 0, "cohesive_energy_eV_per_atom": 5.17, "band_gap_eV": 0.0, "states_at_fermi_level_per_eV_per_atom": 0.26, "unenhanced_sommerfeld_coefficient_mJ_per_K2_per_mol_of_atoms": 0.62, "density_g_per_cm3": 7.07, "volume_Å3_per_atom": 18.52, "magnetic_order": "none", "dimensions_of_bonding": 3, "is_polar": true, "nearest_neighbours_Å": {"Rh–Si": 2.37, "Rh–Ge": 2.46, "Sr–Ge": 3.25}, "neighbours": {"Sr": "4 Ge at 3.25 Å, 4 Si at 3.30 Å and 8 Rh (4 at 3.36 and 4 at 3.43 Å) [1 more Si at 3.87 Å]", "Rh": "2 Si at 2.37 Å, 2 Ge at 2.46 Å, 4 Rh at 2.93 Å and 4 Sr (2 at 3.36 and 2 at 3.43 Å)", "Ge": "4 Rh at 2.46 Å, 1 Si at 2.91 Å and 4 Sr at 3.25 Å", "Si": "4 Rh at 2.37 Å, 1 Ge at 2.91 Å and 4 Sr at 3.30 Å [1 more Sr at 3.87 Å]"}, "lowest_mixture_of_other_formulas": [{"formula": "SrRh2Ge2", "space_group": "I4/mmm", "share_of_atoms": 0.5, "formation_energy_eV_per_atom": -0.85, "structure_is_from": "the Materials Project"}, {"formula": "SrRh2Si2", "space_group": "I4/mmm", "share_of_atoms": 0.5, "formation_energy_eV_per_atom": -0.983, "structure_is_by_analogy": true}], "energy_above_that_mixture_meV_per_atom": -6}, "notes_on_the_results": {"notes": ["The relaxed crystal is itself among the listed phases, one from OQMD.", "No lower state came from starting with parallel spins.", "Its electrons could fill whole bands, but these overlap the next by at least 1.98 eV."]}, "run_times": {"relaxation_and_ground_state": ["The learned potential PET-MAD, first guess at the structure, which DFT may not use (5 atoms): 13 s on 4 vCPUs (AMD EPYC).", "r²SCAN single point, 5 runs (5 atoms): from 6 s (400 k-points, light settings) to 13 s (972 k-points) on 4 vCPUs (AMD EPYC), summing to 49 s.", "r²SCAN relaxation (5 atoms, 400 k-points, 6 steps): 13 s on 4 vCPUs (AMD EPYC).", "r²SCAN single point with band energies (5 atoms, 512 k-points, bands at 210 k-points): 20 s on 4 vCPUs (AMD EPYC).", "Together these used 6.3 vCPU-minutes."]}}